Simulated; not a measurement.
{"formula": "FeGe2", "space_group": "I4/mcm", "property": "relaxed structure and ground state", "method": {"name": "r²SCAN0", "program": "dft", "in_general": "The crystal is relaxed with density functional theory in a plane-wave PAW code, using r²SCAN0, a hybrid of r²SCAN with a quarter of exact exchange, with spin. DFT starts from a learned potential's guess (PET-MAD or PET-OMat) where that lies near the starting structure, and from the starting structure too where the guess goes far. A few collinear magnetic orders are tried wherever a moment survives, and the relaxation keeps the starting symmetry unless such an order lowers it. All this is at 0 K, for perfectly ordered crystals, without zero-point energy, spin–orbit coupling, a Hubbard U or long-range dispersion forces. Here r²SCAN relaxes each crystal first and searches its magnetic orders. r²SCAN0 then relaxes it again on a coarser k-mesh, and its energy is corrected to the usual mesh by the change that r²SCAN shows between the two. In HSE06, where we tested it, that leaves an error of about 2 meV per atom in an insulator, and up to 20 in a metal. Where both functionals give a crystal no moments and a gap of over 0.15 eV, and r²SCAN shows that the coarser mesh displaces its structure, that is corrected in the same way.", "caveats": ["In a magnetic alloy or element, r²SCAN0 has several states of the d orbitals, and one of lower symmetry may lie below this one. In our tests in HSE06 one did in four of eight such metals, by 0.04 to 0.21 eV per atom. Opposed spins can themselves lower the symmetry and reach such a state, so the difference between the two orders may be off by as much."]}, "notes": ["In a magnetic alloy or element, r²SCAN0 has several states of the d orbitals, and one of lower symmetry may lie below this one. In our tests in HSE06 one did in four of eight such metals, by 0.04 to 0.21 eV per atom. Opposed spins can themselves lower the symmetry and reach such a state, so the difference between the two orders may be off by as much.", "r²SCAN0 began from r²SCAN's result, and ran on a coarser k-mesh. Its energy is corrected to the usual mesh by the change that r²SCAN shows between the two, which in a metal leaves it uncertain by 5 to 20 meV per atom."], "structure": {"cell": {"a": 6.01, "c": 4.946}, "sites": [["Fe", "4a", 0, 0, 0.25], ["Ge", "8h", 0.1532, 0.6532, 0]], "relaxed_in": "r²SCAN0", "starting_structure": "a calculated one from the Materials Project", "before_relaxation": {"space_group": "I4/mcm", "cell": {"a": 5.919, "c": 4.903}, "sites": [["Fe", "4a", 0, 0, 0.25], ["Ge", "8h", 0.1549, 0.6549, 0]]}}, "values": {"volume_Å3_per_atom": 14.89, "density_g_per_cm3": 7.48, "formation_energy_eV_per_atom": 0.195, "band_gap_eV": 0.0, "magnetic_order": "antiferromagnetic", "net_spin_moment_μB_per_formula_unit": 0.0, "largest_atomic_spin_moment_μB": 2.88}, "notes_on_the_results": {"notes": ["Relaxed FeGe₂: space group I4/mcm, 6 atoms in the primitive cell, 14.89 Å³ per atom, 7.48 g/cm³", "Neighbours: Fe has 2 Fe at 2.47 Å and 8 Ge at 2.59 Å. Ge has 4 Fe at 2.59 Å and 7 Ge (1 at 2.60, 2 at 2.97 and 4 at 3.08 Å).", "Formation energy: 0.195 eV per atom, from ferromagnetic bcc Fe (space group Im-3m) and Ge (space group Fd-3m).", "Magnetism: antiferromagnetic, with no net moment. Spins are parallel out to 2.47 Å, and opposed in all of the Fe–Fe pairs at 4.25 Å and in all at 4.92 Å. The spins form alternating (100) layers, 3.0 Å apart. The moments within atomic spheres, whose radii are about 0.4 of each atom's shortest bond and so grow with it, are Fe ±2.86 μB. r²SCAN searched the magnetic orders from 16 collinear starts, and its best with opposed spins was then relaxed in r²SCAN0, as were parallel spins. In r²SCAN0 it lies 61 meV per Fe below them, give or take 60 on these k-meshes. In r²SCAN itself, the best order with opposed spins lies 68 meV per Fe below parallel spins.", "r²SCAN had relaxed the crystal to 14.32 Å³ per atom.", "Band gap (r²SCAN0): none, so it is a metal."]}, "run_times": {"this_calculation": ["r²SCAN single point, 21 runs: from 4 s (6 atoms, 5×5×5 k-mesh, spin-polarised) to 19 s (24 atoms, 128 k-points, spin-polarised, light settings) on 4 vCPUs, summing to 3.5 min.", "r²SCAN single point, 5 runs (spin-polarised): from 11 s to 15 s (both of those: 24 atoms, 108 k-points, light settings) on 16 vCPUs, summing to 61 s.", "r²SCAN relaxation, 2 runs (spin-polarised, 6 steps): 16 s (6 atoms, 8×8×8 k-mesh) and 19 s (24 atoms, 128 k-points) on 16 vCPUs (AMD EPYC).", "r²SCAN relaxation, 2 runs (12 atoms, 250 k-points, spin-polarised): 14 s (5 steps) and 27 s (8 steps) on 4 vCPUs (AMD EPYC).", "r²SCAN0 single point, 6 runs (spin-polarised): from 3.0 min (6 atoms, 6×6×6 k-mesh) to 7.4 min (12 atoms, 108 k-points) on 16 vCPUs, summing to 24 min.", "r²SCAN0 relaxation, 2 runs (spin-polarised): 12 min (6 atoms, 6×6×6 k-mesh, 7 steps) and 25 min (12 atoms, 108 k-points, 6 steps) on 16 vCPUs.", "Together these used 17 vCPU-hours."]}}